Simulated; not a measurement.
{"material": "amorphous Al₄₃Zr₂₉Hf₂₈ oxide", "family": "amorphous high-κ oxides", "design": {"base": "Al", "second": "Hf", "second_percent": 28, "third": "Zr", "third_percent": 29, "fourth": null, "fourth_percent": 0, "nitrogen": 0}, "nominal_atomic_percent": {"Al": 15.44, "Hf": 10.05, "O": 64.09, "Zr": 10.41}, "method": "One cell of this glass, which learned potentials quenched from the melt and DFT then relaxed. One cell's values scatter about the glass's. Springs kept the hot anions from pairing. So fast a quench leaves more disorder than a real glass has, and the composition may really crystallise or unmix. VASP then calculated the cells in r²SCAN+rVV10 at one k-point, without spin. A cell counts as relaxed if no force is over 0.15 eV/Å. A learned potential proposes how the ions follow a strain or a field, and directions in which it slides are pinned. That can leave one cell's modulus a fifth too high. The moduli are Voigt's averages, an upper bound. Neighbours are counted within 1.32 times the cation's usual distance to its three nearest anions, and their means are over the cations. The mean bond length averages each kind of bond's median. The formation energy is from the elements' crystals and molecules, whose runs had their own cutoff and k-meshes, with no correction. The electrons' responses are plain r²SCAN's. The spectrum is of independent electrons on a finer mesh, with the empty bands raised by HSE06's shift. Tauc's line is fitted where α is 30,000 to 200,000 per cm, and no gap is given where it ends well below the cells' lowest transitions. The index is at 633 nm, from ε∞ in a finite field, with that spectrum's dispersion.", "check_against_measurements": {"summary": "Against measurements on dense films and bulk glasses of oxides and oxynitrides, this method's mean error, and its root-mean-square error in a change, were: density 1% low and 5% (45 cases); Young's modulus 18% low and 21% (29 cases); index 1% high and 3% (34 cases); dielectric constant κ 3% low and 37% (76 cases); Tauc gap 13% low and 23% (31 cases, and 1 with no value). Over amorphous materials of all sorts, they were 1% high and 2% for 50 bond lengths, and 1% high and 13% for 53 coordination numbers. No formation energy or thermal conductivity was compared.", "properties": {"density": {"bar": "met", "least_change_taken_as_resolved": "12%"}, "Young's modulus": {"bar": "missed, with an error in a change of 21% (23% among films), against a bar of 11% and 64% for predicting no change", "least_change_taken_as_resolved": "26%"}, "refractive index": {"bar": "missed, with an error in a change of 4.1% among films, against a bar of 3.5% and 19% for predicting no change", "least_change_taken_as_resolved": "7%"}, "dielectric constant κ": {"bar": "missed, with an error in a change of 37% (45% among films), against a bar of 15% and 90% for predicting no change", "least_change_taken_as_resolved": "57%"}, "Tauc gap": {"bar": "missed, with an error in a change of 23%, against a bar of 9% and 39% for predicting no change", "least_change_taken_as_resolved": "26%"}, "mean bond length": {"bar": "missed, with an error in a change of 2.7% among films, against a bar of 2% and 22% for predicting no change", "least_change_taken_as_resolved": "4%"}, "mean coordination number": {"bar": "missed, with an error in a change of 13% (15% among films), against a bar of 10% and 69% for predicting no change", "least_change_taken_as_resolved": "17%"}}}, "atoms_in_the_cell": {"Al": 16, "Hf": 10, "O": 66, "Zr": 11}, "density_g_per_cm3": 5.695, "youngs_modulus_gpa": 133.876, "mean_coordination": 5.432, "mean_bond_length_angstrom": 2.014, "formation_energy_ev_per_atom": -3.488, "static_dielectric_constant": 14.542, "refractive_index": 1.948, "tauc_gap_ev": 5.351, "bulk_modulus_gpa": 125.625, "shear_modulus_gpa": 50.619, "electronic_dielectric_constant": 3.696, "hse06_gap_between_levels_at_gamma_ev": 5.023, "failures": [], "structure_from_the_learned_potential": {"cubic_cell_side_angstrom": 10.786, "positions_angstrom": {"Al": [[3.142, 6.476, 4.622], [3.316, 1.094, 4.532], [5.45, 2.74, 3.078], [7.513, 9.382, 3.562], [7.794, 2.296, 8.569], [10.315, 7.881, 4.621], [4.93, 0.12, 1.943], [7.488, 7.843, 5.975], [4.083, 8.139, 0.584], [10.195, 8.88, 1.916], [0.595, 4.763, 8.865], [5.836, 2.772, 10.435], [8.237, 3.852, 2.784], [1.021, 6.662, 6.885], [3.042, 7.649, 8.741], [0.831, 10.743, 3.764]], "Hf": [[3.232, 3.931, 6.317], [2.142, 10.523, 0.439], [4.786, 8.999, 6.08], [0.448, 2.207, 1.918], [1.325, 9.972, 6.936], [6.216, 4.699, 5.232], [8.523, 4.655, 10.063], [5.574, 1.476, 6.716], [5.487, 10.62, 9.551], [9.454, 4.869, 5.739]], "O": [[6.038, 1.798, 8.833], [4.547, 0.235, 5.47], [8.095, 0.155, 4.195], [1.943, 4.193, 9.943], [4.788, 3.976, 1.991], [0.551, 8.132, 6.04], [8.347, 8.724, 7.255], [5.221, 4.522, 7.054], [7.699, 4.133, 8.268], [6.421, 10.216, 2.354], [10.333, 6.077, 4.419], [0.388, 9.231, 8.593], [6.804, 4.948, 3.321], [7.706, 2.569, 10.446], [1.619, 6.222, 0.703], [3.907, 2.331, 7.465], [8.126, 4.803, 1.237], [2.757, 2.692, 4.927], [3.639, 8.09, 4.838], [4.069, 3.042, 10.456], [7.424, 6.573, 9.853], [8.624, 8.19, 4.519], [10.548, 5.518, 7.274], [4.261, 6.468, 9.034], [0.144, 9.146, 3.506], [6.781, 7.429, 1.844], [2.33, 5.827, 6.106], [5.918, 7.465, 7.024], [8.59, 9.503, 1.866], [1.527, 6.718, 8.589], [10.153, 3.434, 9.137], [2.003, 10.736, 5.043], [7.578, 1.809, 6.75], [3.756, 9.68, 1.497], [0.558, 9.369, 0.709], [10.214, 3.023, 6.161], [5.649, 10.368, 7.603], [5.465, 8.741, 10.397], [1.613, 0.874, 8.001], [1.749, 3.838, 1.92], [8.309, 3.527, 4.629], [9.322, 8.419, 10.13], [9.663, 1.323, 1.154], [7.137, 2.401, 2.442], [5.62, 2.772, 4.905], [9.139, 1.074, 8.67], [2.666, 8.447, 10.289], [6.061, 4.574, 10.339], [10.244, 5.772, 9.934], [3.555, 0.328, 9.81], [5.652, 1.09, 0.562], [2.001, 6.276, 3.366], [6.384, 8.833, 4.894], [10.058, 3.828, 2.586], [10.307, 0.247, 6.471], [1.637, 3.564, 7.678], [1.704, 0.527, 2.332], [4.287, 6.482, 1.094], [7.522, 10.315, 10.172], [4.305, 1.336, 3.02], [1.42, 1.574, 0.009], [3.058, 8.859, 7.455], [10.21, 7.166, 1.629], [7.733, 5.955, 5.985], [10.606, 1.385, 3.773], [4.381, 5.227, 4.725]], "Zr": [[6.002, 5.859, 8.427], [7.483, 8.314, 0.24], [10.748, 2.026, 7.765], [0.452, 7.525, 10.36], [6.162, 5.554, 1.461], [3.117, 4.695, 0.724], [8.994, 1.491, 5.169], [0.521, 5.583, 2.376], [7.813, 0.792, 1.197], [9.207, 9.78, 8.581], [2.693, 2.336, 9.232]]}}, "structure_relaxed_by_dft": {"cubic_cell_side_angstrom": 10.763, "positions_angstrom": {"Al": [[3.14, 6.455, 4.598], [3.31, 1.087, 4.509], [5.434, 2.754, 3.074], [7.485, 9.323, 3.522], [7.779, 2.299, 8.542], [10.297, 7.861, 4.609], [4.918, 0.126, 1.932], [7.47, 7.82, 5.952], [4.068, 8.134, 0.589], [10.182, 8.863, 1.914], [0.586, 4.761, 8.844], [5.818, 2.769, 10.415], [8.216, 3.845, 2.791], [1.014, 6.646, 6.866], [3.039, 7.615, 8.725], [0.847, 10.705, 3.759]], "Hf": [[3.228, 3.921, 6.282], [2.136, 10.5, 0.426], [4.773, 8.983, 6.062], [0.466, 2.2, 1.927], [1.334, 9.945, 6.93], [6.218, 4.682, 5.239], [8.502, 4.639, 10.048], [5.56, 1.475, 6.695], [5.478, 10.602, 9.525], [9.441, 4.847, 5.722]], "O": [[6.024, 1.8, 8.81], [4.542, 0.23, 5.445], [8.059, 0.119, 4.19], [1.916, 4.179, 9.924], [4.784, 3.982, 1.971], [0.539, 8.117, 6.037], [8.332, 8.689, 7.234], [5.208, 4.51, 7.044], [7.673, 4.145, 8.239], [6.411, 10.185, 2.315], [10.321, 6.06, 4.411], [0.394, 9.208, 8.586], [6.771, 4.929, 3.317], [7.689, 2.564, 10.42], [1.619, 6.225, 0.695], [3.895, 2.329, 7.438], [8.129, 4.79, 1.249], [2.732, 2.679, 4.897], [3.624, 8.073, 4.816], [4.065, 3.058, 10.42], [7.389, 6.559, 9.89], [8.607, 8.16, 4.495], [10.516, 5.504, 7.263], [4.235, 6.416, 9.04], [0.149, 9.122, 3.5], [6.811, 7.431, 1.894], [2.321, 5.813, 6.083], [5.9, 7.449, 7.022], [8.586, 9.5, 1.851], [1.52, 6.692, 8.567], [10.107, 3.432, 9.105], [2.006, 10.705, 5.047], [7.565, 1.812, 6.735], [3.743, 9.662, 1.502], [0.552, 9.354, 0.701], [10.197, 3.006, 6.13], [5.637, 10.342, 7.579], [5.451, 8.727, 10.381], [1.614, 0.869, 7.984], [1.741, 3.831, 1.897], [8.257, 3.52, 4.641], [9.294, 8.403, 10.105], [9.649, 1.338, 1.159], [7.122, 2.395, 2.448], [5.591, 2.758, 4.906], [9.116, 1.079, 8.655], [2.665, 8.437, 10.259], [6.066, 4.56, 10.326], [10.213, 5.759, 9.923], [3.55, 0.337, 9.785], [5.638, 1.101, 0.559], [2.006, 6.252, 3.34], [6.359, 8.789, 4.863], [10.034, 3.802, 2.617], [10.277, 0.234, 6.474], [1.624, 3.56, 7.651], [1.721, 0.52, 2.334], [4.295, 6.487, 1.105], [7.507, 10.306, 10.138], [4.306, 1.345, 3.009], [1.41, 1.575, 0.015], [3.058, 8.828, 7.441], [10.179, 7.155, 1.628], [7.724, 5.949, 5.967], [10.586, 1.36, 3.777], [4.371, 5.202, 4.721]], "Zr": [[5.991, 5.846, 8.414], [7.468, 8.314, 0.258], [10.726, 2.023, 7.744], [0.449, 7.515, 10.328], [6.168, 5.567, 1.462], [3.116, 4.708, 0.711], [8.972, 1.463, 5.145], [0.509, 5.565, 2.37], [7.8, 0.801, 1.185], [9.185, 9.766, 8.556], [2.681, 2.343, 9.211]]}}, "run_times": ["melt and quench on the learned potential PET-MAD-S 1.6 (with VASP's single points, to correct its pressure), 6 runs (98 to 103 atoms): 6,760 to 7,370 s each on 4 vCPUs (AMD EPYC).", "r²SCAN+rVV10 relaxation in VASP, 6 runs (98 to 103 atoms): 265 to 993 s each on 16 vCPUs (AMD EPYC, Intel Xeon).", "r²SCAN response to a field in VASP, 4 runs (98 to 103 atoms): 1,539 to 1,881 s each on 16 vCPUs (AMD EPYC).", "r²SCAN+rVV10 force constants in VASP, 4 runs (98 to 103 atoms): 741 to 1,002 s each on 16 vCPUs (AMD EPYC).", "r²SCAN+rVV10 elastic constants in VASP, 6 runs (98 to 103 atoms): 986 to 1,410 s each on 16 vCPUs (AMD EPYC).", "HSE06 levels in VASP, 4 runs (98 to 103 atoms): 211 to 285 s each on 16 vCPUs (AMD EPYC).", "r²SCAN optical spectrum in VASP, 4 runs (98 to 103 atoms): 748 to 1,003 s each on 16 vCPUs (AMD EPYC)."]}